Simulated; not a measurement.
{"formula": "Sc5TiAu6", "space_group": "Immm", "property": "Bader charges", "method": {"name": "r²SCAN, with Bader's analysis of the density", "program": "our DFT code", "known_error": "In our tests on over 100 crystals, our DFT code's and VASP's mean charges of an element differed by 0.01 e in the median, and by about 0.3 e at most, in perchlorates, where our DFT code's match a calculation with all the electrons."}, "notes": ["A Bader charge is not an oxidation state: in a salt it's usually smaller, and in an alloy it also counts how the atoms share the space.", "Our own script averages the atoms' charges, and gives any maximum of the density on a bond between two like atoms of a non-metal or metalloid to those atoms.", "Electrons between the atoms, as in an electride, count as an atom's unless the density has a maximum there.", "The values leave out spin–orbit coupling.", "The remaining notes are on the crystal's structure and ground state.", "r²SCAN can give a metal moments that are too large, or that the real one lacks, and can choose the wrong order."], "caution": "The crystal's structure or ground state is in some doubt; see the notes after the results.", "values": {"mean_charges_e": {"Sc": 1.65, "Ti": 1.15, "Au": -1.57}, "mean_basin_volumes_Å3": {"Sc": 10.8, "Ti": 13.6, "Au": 26.9}}, "structure": {"cell": {"a": 4.737, "b": 6.864, "c": 14.072}, "sites": [["Sc", "2a", 0, 0, 0], ["Sc", "4i", 0, 0, 0.3477], ["Sc", "4j", 0.5, 0, 0.1728], ["Ti", "2d", 0.5, 0, 0.5], ["Au", "4h", 0, 0.2761, 0.5], ["Au", "8l", 0, 0.2387, 0.1704]], "relaxed_in": "r²SCAN", "starting_structure": "a calculated one from the Alexandria database"}, "ground_state": {"method": "r²SCAN", "program": "our DFT code", "energy_above_hull_meV_per_atom": 37, "magnetic_order": "ferromagnetic", "kind_of_order_is_decided_in_this_method": false}, "notes_on_the_results": {"notes": ["The remaining notes are on the crystal's structure and ground state.", "The magnetic order is undecided, since the lowest states are too close to rank with confidence."]}, "run_times": {"this_property": ["Our DFT code, r²SCAN single point with Bader charges (12 atoms, 432 k-points, spin-polarised): 71 s on 16 vCPUs (Intel Xeon)."]}}